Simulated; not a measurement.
{"formula": "Nb8O3(PO4)(P2O7)7", "space_group": "P1", "property": "electric field gradients and quadrupole couplings", "method": {"name": "r²SCAN", "program": "dft", "known_error": "In our tests on 74 crystals, none a known magnet or with a U, 83 quadrupole couplings lay typically 10% from the measured ones, but small ones can be far off, and in four salts with nearly degenerate d orbitals Fe's Mössbauer splittings were mostly 1.6 to 3 times too large."}, "notes": ["The gradients are for atoms at rest. Vzz is the tensor's principal value of largest size. A coupling is the size of eQVzz/h, for the isotope's tabulated quadrupole moment Q (Stone, IAEA, INDC(NDS)-0833, 2021). A site's number counts its element's sites in the structure's order.", "The gradients are those of the magnetic state, whose order, uneven filling of the orbitals or slight distortion can give a site a gradient or an asymmetry that the structure's symmetry forbids. Where it makes a site's atoms differ, the largest is given. An NQR line leaves out the hyperfine field of that order, which would split it.", "The remaining notes are on the crystal's structure and ground state.", "r²SCAN can choose the wrong magnetic order, or give one to a crystal that really has none."], "caution": "Some of these results are doubtful; see the notes after them.", "values": {"sites": {"Nb1": {"Vzz_1e21_V_per_m2": 10.4, "asymmetry": 0.38, "Vzz_axis": "at 23° to its shortest bond (to O)", "isotope": "93Nb", "quadrupole_coupling_size_MHz": 80.8, "highest_NQR_line_MHz": 13.3}, "Nb2": {"Vzz_1e21_V_per_m2": -1.3, "asymmetry": 0.81, "Vzz_axis": "at 53° to its shortest bond (to O)", "isotope": "93Nb", "quadrupole_coupling_size_MHz": 10.1, "highest_NQR_line_MHz": 1.59}, "Nb3": {"Vzz_1e21_V_per_m2": 7.23, "asymmetry": 0.89, "Vzz_axis": "towards a neighbouring O", "isotope": "93Nb", "quadrupole_coupling_size_MHz": 55.9, "highest_NQR_line_MHz": 8.69}, "Nb4": {"Vzz_1e21_V_per_m2": -17.5, "asymmetry": 0.38, "Vzz_axis": "towards a neighbouring O", "isotope": "93Nb", "quadrupole_coupling_size_MHz": 135, "highest_NQR_line_MHz": 22.3}, "Nb5": {"Vzz_1e21_V_per_m2": -17.3, "asymmetry": 0.37, "Vzz_axis": "towards a neighbouring O", "isotope": "93Nb", "quadrupole_coupling_size_MHz": 134, "highest_NQR_line_MHz": 22.0}, "Nb6": {"Vzz_1e21_V_per_m2": -19.4, "asymmetry": 0.23, "Vzz_axis": "towards a neighbouring O", "isotope": "93Nb", "quadrupole_coupling_size_MHz": 150, "highest_NQR_line_MHz": 24.9}, "Nb7": {"Vzz_1e21_V_per_m2": 3.51, "asymmetry": 0.23, "Vzz_axis": "at 81° to its shortest bond (to O)", "isotope": "93Nb", "quadrupole_coupling_size_MHz": 27.1, "highest_NQR_line_MHz": 4.5}, "Nb8": {"Vzz_1e21_V_per_m2": 6.46, "asymmetry": 0.42, "Vzz_axis": "at 12° to its shortest bond (to O)", "isotope": "93Nb", "quadrupole_coupling_size_MHz": 50.0, "highest_NQR_line_MHz": 8.21}, "P1": {"Vzz_1e21_V_per_m2": 4.86, "asymmetry": 0.5}, "P2": {"Vzz_1e21_V_per_m2": 4.59, "asymmetry": 0.43}, "P3": {"Vzz_1e21_V_per_m2": 4.86, "asymmetry": 0.52}, "P4": {"Vzz_1e21_V_per_m2": -6.94, "asymmetry": 0.12}, "P5": {"Vzz_1e21_V_per_m2": 4.01, "asymmetry": 0.7}, "P6": {"Vzz_1e21_V_per_m2": 4.86, "asymmetry": 0.51}, "P7": {"Vzz_1e21_V_per_m2": 4.67, "asymmetry": 0.73}, "P8": {"Vzz_1e21_V_per_m2": 4.64, "asymmetry": 0.7}, "P9": {"Vzz_1e21_V_per_m2": 8.89, "asymmetry": 0.07}, "P10": {"Vzz_1e21_V_per_m2": 4.49, "asymmetry": 0.51}, "P11": {"Vzz_1e21_V_per_m2": 4.08, "asymmetry": 0.72}, "P12": {"Vzz_1e21_V_per_m2": 5.03, "asymmetry": 0.53}, "P13": {"Vzz_1e21_V_per_m2": 1.36, "asymmetry": 0.56}, "P14": {"Vzz_1e21_V_per_m2": 4.83, "asymmetry": 0.45}, "P15": {"Vzz_1e21_V_per_m2": 4.65, "asymmetry": 0.44}, "O1": {"Vzz_1e21_V_per_m2": 9.52, "asymmetry": 0.24, "isotope": "17O", "quadrupole_coupling_size_MHz": 5.89, "highest_NQR_line_MHz": 1.75}, "O2": {"Vzz_1e21_V_per_m2": 9.45, "asymmetry": 0.16, "isotope": "17O", "quadrupole_coupling_size_MHz": 5.85, "highest_NQR_line_MHz": 1.75}, "O3": {"Vzz_1e21_V_per_m2": 9.57, "asymmetry": 0.14, "isotope": "17O", "quadrupole_coupling_size_MHz": 5.93, "highest_NQR_line_MHz": 1.77}, "O4": {"Vzz_1e21_V_per_m2": 9.1, "asymmetry": 0.06, "isotope": "17O", "quadrupole_coupling_size_MHz": 5.63, "highest_NQR_line_MHz": 1.69}, "O5": {"Vzz_1e21_V_per_m2": 9.25, "asymmetry": 0.03, "isotope": "17O", "quadrupole_coupling_size_MHz": 5.73, "highest_NQR_line_MHz": 1.72}, "O6": {"Vzz_1e21_V_per_m2": 10.4, "asymmetry": 0.2, "isotope": "17O", "quadrupole_coupling_size_MHz": 6.44, "highest_NQR_line_MHz": 1.92}, "O7": {"Vzz_1e21_V_per_m2": 10.4, "asymmetry": 0.17, "isotope": "17O", "quadrupole_coupling_size_MHz": 6.47, "highest_NQR_line_MHz": 1.93}, "O8": {"Vzz_1e21_V_per_m2": 9.74, "asymmetry": 0.05, "isotope": "17O", "quadrupole_coupling_size_MHz": 6.03, "highest_NQR_line_MHz": 1.81}, "O9": {"Vzz_1e21_V_per_m2": -6.62, "asymmetry": 0.08, "isotope": "17O", "quadrupole_coupling_size_MHz": 4.1, "highest_NQR_line_MHz": 1.23}, "O10": {"Vzz_1e21_V_per_m2": 10.1, "asymmetry": 0.08, "isotope": "17O", "quadrupole_coupling_size_MHz": 6.26, "highest_NQR_line_MHz": 1.88}, "O11": {"Vzz_1e21_V_per_m2": 9.23, "asymmetry": 0.12, "isotope": "17O", "quadrupole_coupling_size_MHz": 5.72, "highest_NQR_line_MHz": 1.71}, "O12": {"Vzz_1e21_V_per_m2": 14.6, "asymmetry": 0.24, "isotope": "17O", "quadrupole_coupling_size_MHz": 9.04, "highest_NQR_line_MHz": 2.68}, "O13": {"Vzz_1e21_V_per_m2": 15.1, "asymmetry": 0.18, "isotope": "17O", "quadrupole_coupling_size_MHz": 9.34, "highest_NQR_line_MHz": 2.78}, "O14": {"Vzz_1e21_V_per_m2": 14.5, "asymmetry": 0.25, "isotope": "17O", "quadrupole_coupling_size_MHz": 8.95, "highest_NQR_line_MHz": 2.65}, "O15": {"Vzz_1e21_V_per_m2": 9.91, "asymmetry": 0.11, "isotope": "17O", "quadrupole_coupling_size_MHz": 6.14, "highest_NQR_line_MHz": 1.84}, "O16": {"Vzz_1e21_V_per_m2": 6.1, "asymmetry": 0.06, "isotope": "17O", "quadrupole_coupling_size_MHz": 3.78, "highest_NQR_line_MHz": 1.13}, "O17": {"Vzz_1e21_V_per_m2": 8.93, "asymmetry": 0.05, "isotope": "17O", "quadrupole_coupling_size_MHz": 5.52, "highest_NQR_line_MHz": 1.66}, "O18": {"Vzz_1e21_V_per_m2": -6.5, "asymmetry": 0.14, "isotope": "17O", "quadrupole_coupling_size_MHz": 4.02, "highest_NQR_line_MHz": 1.2}, "O19": {"Vzz_1e21_V_per_m2": 9.75, "asymmetry": 0.12, "isotope": "17O", "quadrupole_coupling_size_MHz": 6.04, "highest_NQR_line_MHz": 1.81}, "O20": {"Vzz_1e21_V_per_m2": 10.4, "asymmetry": 0.13, "isotope": "17O", "quadrupole_coupling_size_MHz": 6.46, "highest_NQR_line_MHz": 1.93}, "O21": {"Vzz_1e21_V_per_m2": 10.1, "asymmetry": 0.31, "isotope": "17O", "quadrupole_coupling_size_MHz": 6.28, "highest_NQR_line_MHz": 1.85}, "O22": {"Vzz_1e21_V_per_m2": 9.18, "asymmetry": 0.23, "isotope": "17O", "quadrupole_coupling_size_MHz": 5.69, "highest_NQR_line_MHz": 1.69}, "O23": {"Vzz_1e21_V_per_m2": 10.4, "asymmetry": 0.14, "isotope": "17O", "quadrupole_coupling_size_MHz": 6.46, "highest_NQR_line_MHz": 1.93}, "O24": {"Vzz_1e21_V_per_m2": 10.1, "asymmetry": 0.07, "isotope": "17O", "quadrupole_coupling_size_MHz": 6.23, "highest_NQR_line_MHz": 1.87}, "O25": {"Vzz_1e21_V_per_m2": 9.4, "asymmetry": 0.14, "isotope": "17O", "quadrupole_coupling_size_MHz": 5.82, "highest_NQR_line_MHz": 1.74}, "O26": {"Vzz_1e21_V_per_m2": -6.77, "asymmetry": 0.11, "isotope": "17O", "quadrupole_coupling_size_MHz": 4.19, "highest_NQR_line_MHz": 1.25}, "O27": {"Vzz_1e21_V_per_m2": 9.8, "asymmetry": 0.27, "isotope": "17O", "quadrupole_coupling_size_MHz": 6.07, "highest_NQR_line_MHz": 1.8}, "O28": {"Vzz_1e21_V_per_m2": 10.1, "asymmetry": 0.21, "isotope": "17O", "quadrupole_coupling_size_MHz": 6.28, "highest_NQR_line_MHz": 1.87}, "O29": {"Vzz_1e21_V_per_m2": 8.85, "asymmetry": 0.19, "isotope": "17O", "quadrupole_coupling_size_MHz": 5.48, "highest_NQR_line_MHz": 1.63}, "O30": {"Vzz_1e21_V_per_m2": 9.39, "asymmetry": 0.03, "isotope": "17O", "quadrupole_coupling_size_MHz": 5.81, "highest_NQR_line_MHz": 1.74}, "O31": {"Vzz_1e21_V_per_m2": 10.1, "asymmetry": 0.06, "isotope": "17O", "quadrupole_coupling_size_MHz": 6.27, "highest_NQR_line_MHz": 1.88}, "O32": {"Vzz_1e21_V_per_m2": 10.5, "asymmetry": 0.15, "isotope": "17O", "quadrupole_coupling_size_MHz": 6.51, "highest_NQR_line_MHz": 1.94}, "O33": {"Vzz_1e21_V_per_m2": 9.58, "asymmetry": 0.16, "isotope": "17O", "quadrupole_coupling_size_MHz": 5.93, "highest_NQR_line_MHz": 1.77}, "O34": {"Vzz_1e21_V_per_m2": 10.1, "asymmetry": 0.29, "isotope": "17O", "quadrupole_coupling_size_MHz": 6.27, "highest_NQR_line_MHz": 1.85}, "O35": {"Vzz_1e21_V_per_m2": 10.4, "asymmetry": 0.14, "isotope": "17O", "quadrupole_coupling_size_MHz": 6.45, "highest_NQR_line_MHz": 1.93}, "O36": {"Vzz_1e21_V_per_m2": 9.76, "asymmetry": 0.12, "isotope": "17O", "quadrupole_coupling_size_MHz": 6.04, "highest_NQR_line_MHz": 1.81}, "O37": {"Vzz_1e21_V_per_m2": 8.92, "asymmetry": 0.09, "isotope": "17O", "quadrupole_coupling_size_MHz": 5.52, "highest_NQR_line_MHz": 1.65}, "O38": {"Vzz_1e21_V_per_m2": 10.0, "asymmetry": 0.02, "isotope": "17O", "quadrupole_coupling_size_MHz": 6.2, "highest_NQR_line_MHz": 1.86}, "O39": {"Vzz_1e21_V_per_m2": 14.6, "asymmetry": 0.15, "isotope": "17O", "quadrupole_coupling_size_MHz": 9.07, "highest_NQR_line_MHz": 2.71}, "O40": {"Vzz_1e21_V_per_m2": 9.47, "asymmetry": 0.09, "isotope": "17O", "quadrupole_coupling_size_MHz": 5.86, "highest_NQR_line_MHz": 1.76}, "O41": {"Vzz_1e21_V_per_m2": 14.5, "asymmetry": 0.24, "isotope": "17O", "quadrupole_coupling_size_MHz": 8.98, "highest_NQR_line_MHz": 2.66}, "O42": {"Vzz_1e21_V_per_m2": 15.0, "asymmetry": 0.18, "isotope": "17O", "quadrupole_coupling_size_MHz": 9.27, "highest_NQR_line_MHz": 2.76}, "O43": {"Vzz_1e21_V_per_m2": 14.7, "asymmetry": 0.24, "isotope": "17O", "quadrupole_coupling_size_MHz": 9.08, "highest_NQR_line_MHz": 2.7}, "O44": {"Vzz_1e21_V_per_m2": 9.35, "asymmetry": 0.09, "isotope": "17O", "quadrupole_coupling_size_MHz": 5.79, "highest_NQR_line_MHz": 1.73}, "O45": {"Vzz_1e21_V_per_m2": 9.03, "asymmetry": 0.18, "isotope": "17O", "quadrupole_coupling_size_MHz": 5.59, "highest_NQR_line_MHz": 1.67}, "O46": {"Vzz_1e21_V_per_m2": 10.1, "asymmetry": 0.09, "isotope": "17O", "quadrupole_coupling_size_MHz": 6.22, "highest_NQR_line_MHz": 1.86}, "O47": {"Vzz_1e21_V_per_m2": 9.71, "asymmetry": 0.03, "isotope": "17O", "quadrupole_coupling_size_MHz": 6.01, "highest_NQR_line_MHz": 1.8}, "O48": {"Vzz_1e21_V_per_m2": 10.3, "asymmetry": 0.26, "isotope": "17O", "quadrupole_coupling_size_MHz": 6.4, "highest_NQR_line_MHz": 1.89}, "O49": {"Vzz_1e21_V_per_m2": 10.4, "asymmetry": 0.19, "isotope": "17O", "quadrupole_coupling_size_MHz": 6.45, "highest_NQR_line_MHz": 1.92}, "O50": {"Vzz_1e21_V_per_m2": 10.3, "asymmetry": 0.07, "isotope": "17O", "quadrupole_coupling_size_MHz": 6.38, "highest_NQR_line_MHz": 1.91}, "O51": {"Vzz_1e21_V_per_m2": 9.82, "asymmetry": 0.06, "isotope": "17O", "quadrupole_coupling_size_MHz": 6.08, "highest_NQR_line_MHz": 1.82}, "O52": {"Vzz_1e21_V_per_m2": 9.66, "asymmetry": 0.08, "isotope": "17O", "quadrupole_coupling_size_MHz": 5.98, "highest_NQR_line_MHz": 1.79}, "O53": {"Vzz_1e21_V_per_m2": 9.46, "asymmetry": 0.18, "isotope": "17O", "quadrupole_coupling_size_MHz": 5.86, "highest_NQR_line_MHz": 1.75}, "O54": {"Vzz_1e21_V_per_m2": 9.44, "asymmetry": 0.27, "isotope": "17O", "quadrupole_coupling_size_MHz": 5.84, "highest_NQR_line_MHz": 1.73}, "O55": {"Vzz_1e21_V_per_m2": 9.96, "asymmetry": 0.03, "isotope": "17O", "quadrupole_coupling_size_MHz": 6.16, "highest_NQR_line_MHz": 1.85}, "O56": {"Vzz_1e21_V_per_m2": 9.28, "asymmetry": 0.12, "isotope": "17O", "quadrupole_coupling_size_MHz": 5.75, "highest_NQR_line_MHz": 1.72}}}, "structure": {"cell": {"a": 11.319, "b": 11.4, "c": 11.521, "alpha": 61.25, "beta": 60.8, "gamma": 60.7}, "sites": [["Nb", "1a", 0, 0, 0], ["Nb", "1a", 0.0012, 0.0059, 0.4982], ["Nb", "1a", 0.0019, 0.4971, 0.4991], ["Nb", "1a", 0.0141, 0.5006, 0.002], ["Nb", "1a", 0.4806, 0.0195, 0.0043], ["Nb", "1a", 0.4927, 0.4851, 0.9999], ["Nb", "1a", 0.4963, 0.0015, 0.5002], ["Nb", "1a", 0.4977, 0.4996, 0.5035], ["P", "1a", 0.0683, 0.8157, 0.8059], ["P", "1a", 0.1912, 0.6936, 0.1906], ["P", "1a", 0.2078, 0.3766, 0.7129], ["P", "1a", 0.2161, 0.2069, 0.3772], ["P", "1a", 0.2991, 0.8035, 0.294], ["P", "1a", 0.3166, 0.0535, 0.8149], ["P", "1a", 0.3895, 0.704, 0.7127], ["P", "1a", 0.6071, 0.2972, 0.2896], ["P", "1a", 0.6825, 0.6905, 0.9395], ["P", "1a", 0.6829, 0.9431, 0.1858], ["P", "1a", 0.6981, 0.1972, 0.7114], ["P", "1a", 0.7886, 0.6201, 0.2916], ["P", "1a", 0.7921, 0.7953, 0.6141], ["P", "1a", 0.8105, 0.3068, 0.8109], ["P", "1a", 0.9298, 0.1909, 0.1902], ["O", "1a", 0.0123, 0.0766, 0.1217], ["O", "1a", 0.0762, 0.806, 0.1228], ["O", "1a", 0.0845, 0.8786, 0.6502], ["O", "1a", 0.1116, 0.3402, 0.4256], ["O", "1a", 0.1169, 0.1171, 0.4342], ["O", "1a", 0.1213, 0.4545, 0.8184], ["O", "1a", 0.1296, 0.4033, 0.6238], ["O", "1a", 0.1317, 0.6142, 0.3426], ["O", "1a", 0.1522, 0.4872, 0.0333], ["O", "1a", 0.1525, 0.8817, 0.383], ["O", "1a", 0.2017, 0.997, 0.8543], ["O", "1a", 0.2266, 0.7471, 0.8112], ["O", "1a", 0.2431, 0.2143, 0.8063], ["O", "1a", 0.2683, 0.781, 0.1868], ["O", "1a", 0.2974, 0.5984, 0.1021], ["O", "1a", 0.2999, 0.2321, 0.2293], ["O", "1a", 0.314, 0.1202, 0.4731], ["O", "1a", 0.3446, 0.1756, 0.0039], ["O", "1a", 0.3516, 0.4036, 0.6217], ["O", "1a", 0.3686, 0.6613, 0.3848], ["O", "1a", 0.3907, 0.8973, 0.2028], ["O", "1a", 0.3954, 0.9722, 0.9189], ["O", "1a", 0.4065, 0.6169, 0.637], ["O", "1a", 0.4207, 0.8422, 0.6069], ["O", "1a", 0.4254, 0.0501, 0.6691], ["O", "1a", 0.4574, 0.3737, 0.9732], ["O", "1a", 0.4752, 0.6354, 0.8089], ["O", "1a", 0.5217, 0.3704, 0.1924], ["O", "1a", 0.5627, 0.6341, 0.9973], ["O", "1a", 0.5762, 0.9484, 0.332], ["O", "1a", 0.5779, 0.1573, 0.3922], ["O", "1a", 0.5885, 0.3819, 0.3687], ["O", "1a", 0.6054, 0.0213, 0.0813], ["O", "1a", 0.61, 0.1001, 0.8038], ["O", "1a", 0.6259, 0.3397, 0.623], ["O", "1a", 0.644, 0.5955, 0.3865], ["O", "1a", 0.6437, 0.811, 0.9863], ["O", "1a", 0.6839, 0.8765, 0.5352], ["O", "1a", 0.702, 0.7672, 0.7701], ["O", "1a", 0.7065, 0.4016, 0.9008], ["O", "1a", 0.7337, 0.218, 0.8162], ["O", "1a", 0.7542, 0.7821, 0.1958], ["O", "1a", 0.7698, 0.2564, 0.1899], ["O", "1a", 0.7986, 0.9998, 0.144], ["O", "1a", 0.8228, 0.5746, 0.951], ["O", "1a", 0.8432, 0.1222, 0.6178], ["O", "1a", 0.8659, 0.3884, 0.6588], ["O", "1a", 0.8678, 0.5411, 0.1878], ["O", "1a", 0.8707, 0.5948, 0.3768], ["O", "1a", 0.8796, 0.8863, 0.5718], ["O", "1a", 0.8903, 0.6568, 0.5815], ["O", "1a", 0.9184, 0.131, 0.3446], ["O", "1a", 0.9276, 0.1952, 0.8761], ["O", "1a", 0.9848, 0.9274, 0.8779], ["O", "1a", 0.9956, 0.306, 0.1094], ["O", "1a", 0.9971, 0.7058, 0.8777]], "relaxed_in": "r²SCAN", "starting_structure": "a calculated one from the Materials Project"}, "ground_state": {"method": "r²SCAN", "program": "dft", "energy_above_hull_meV_per_atom": 26, "magnetic_order": "ferromagnetic"}, "notes_on_the_results": {"notes": ["By Löwdin's projections, Nb4's d orbitals hold 2.98 electrons, and dxy + dx²−y² − (dxz + dyz)/2 − dz² is −0.48, with z along the axis of Vzz; Nb5's d orbitals hold 2.98 electrons, and dxy + dx²−y² − (dxz + dyz)/2 − dz² is −0.49, with z along the axis of Vzz; Nb6's d orbitals hold 2.98 electrons, and dxy + dx²−y² − (dxz + dyz)/2 − dz² is −0.48, with z along the axis of Vzz. These counts move charge from anions to cations, so they compare only between sites with like neighbours, and to about 0.03 electron. A positive imbalance makes Vzz more positive, but uneven p orbitals, which aren't counted, often outweigh it.", "Where the asymmetry is near 1, Vzz's sign and axis say little.", "The remaining notes are on the crystal's structure and ground state.", "The crystal's relaxation began in space group R3 with 79 atoms in the primitive cell, and didn't keep that symmetry.", "Without a U, the gap in r²SCAN of a compound with moments on an open d shell can be several times too narrow."]}, "run_times": {"this_property": ["r²SCAN single point with electric field gradients (79 atoms, 48 k-points, spin-polarised): 5.4 min on 16 vCPUs (AMD EPYC).", "r²SCAN single point (79 atoms, 48 k-points, spin-polarised): 16 min on 16 vCPUs (Intel Xeon).", "Together these used 5.7 vCPU-hours."]}}